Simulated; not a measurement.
{"formula": "Sc2HfGa", "space_group": "P4/mmm", "property": "Bader charges", "method": {"name": "r²SCAN, with Bader's analysis of the density", "program": "our DFT code", "known_error": "In our tests on over 100 crystals, our DFT code's and VASP's mean charges of an element differed by 0.01 e in the median, and by about 0.3 e at most, in perchlorates, where our DFT code's match a calculation with all the electrons."}, "notes": ["A Bader charge is not an oxidation state: in a salt it's usually smaller, and in an alloy it also counts how the atoms share the space.", "Our own script averages the atoms' charges, and gives any maximum of the density on a bond between two like atoms of a non-metal or metalloid to those atoms.", "Electrons between the atoms, as in an electride, count as an atom's unless the density has a maximum there.", "The values leave out spin–orbit coupling."], "structure": {"cell": {"a": 3.231, "c": 8.037}, "sites": [["Sc", "2g", 0, 0, 0.2749], ["Hf", "1c", 0.5, 0.5, 0], ["Ga", "1d", 0.5, 0.5, 0.5]], "relaxed_in": "r²SCAN", "starting_structure": "a calculated one from the Alexandria database"}, "values": {"mean_charges_e": {"Sc": 1.27, "Hf": -1.03, "Ga": -1.5}, "mean_basin_volumes_Å3": {"Sc": 13.1, "Hf": 31.2, "Ga": 26.6}}, "ground_state": {"method": "r²SCAN", "program": "our DFT code", "energy_above_hull_meV_per_atom": 96, "magnetic_order": "none"}, "run_times": {"this_property": ["Our DFT code, r²SCAN single point with Bader charges (4 atoms, 2,560 k-points): 13 s on 4 vCPUs (AMD EPYC)."]}}